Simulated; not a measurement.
{"formula": "Ag2Zn3Al", "space_group": "C2/m", "property": "electric field gradients and quadrupole couplings", "method": {"name": "r²SCAN", "program": "dft", "known_error": "In our tests on 74 crystals, 83 quadrupole couplings of various elements lay typically 10% from the measured ones, and within 25% four times in five, though small ones can be far off."}, "notes": ["The gradients are for atoms at rest. Vzz is the tensor's principal value of largest size. A coupling is the size of eQVzz/h, for the isotope's tabulated quadrupole moment Q (Stone, IAEA, INDC(NDS)-0833, 2021). A site's number counts its element's sites in the structure's order."], "caution": "Some of these results are doubtful; see the notes after them.", "structure": {"cell": {"a": 17.703, "b": 2.899, "c": 7.842, "beta": 106.34}, "sites": [["Ag", "4i", 0.0705, 0, 0.1317], ["Ag", "4i", 0.3054, 0, 0.6291], ["Zn", "4i", 0.0691, 0, 0.7694], ["Zn", "4i", 0.3127, 0, 0.2943], ["Zn", "4i", 0.4449, 0, 0.572], ["Al", "4i", 0.3135, 0, 0.9672]], "relaxed_in": "r²SCAN", "starting_structure": "a calculated one from the Alexandria database"}, "values": {"sites": {"Ag1": {"Vzz_1e21_V_per_m2": -1.27, "asymmetry": 0.09}, "Ag2": {"Vzz_1e21_V_per_m2": -3.71, "asymmetry": 0.24}, "Zn1": {"Vzz_1e21_V_per_m2": -2.15, "asymmetry": 0.86, "isotope": "67Zn", "quadrupole_coupling_size_MHz": 6.34, "highest_NQR_line_MHz": 1.72}, "Zn2": {"Vzz_1e21_V_per_m2": -3.24, "asymmetry": 0.93, "isotope": "67Zn", "quadrupole_coupling_size_MHz": 9.56, "highest_NQR_line_MHz": 2.56}, "Zn3": {"Vzz_1e21_V_per_m2": 3.08, "asymmetry": 0.9, "isotope": "67Zn", "quadrupole_coupling_size_MHz": 9.09, "highest_NQR_line_MHz": 2.44}, "Al": {"Vzz_1e21_V_per_m2": -1.83, "asymmetry": 0.23, "Vzz_axis": "at 21° to its shortest bond (to Zn)", "isotope": "27Al", "quadrupole_coupling_size_MHz": 6.48, "highest_NQR_line_MHz": 1.92}}}, "ground_state": {"method": "r²SCAN", "program": "dft", "energy_above_hull_meV_per_atom": 89, "magnetic_order": "none"}, "notes_on_the_results": {"notes": ["By Löwdin's projections, Al's p orbital along the axis of Vzz holds 0.99 electrons, and the two across it 0.88 each on average. These counts move charge from anions to cations, so they compare only between sites with like neighbours, and to about 0.03 electron. In our tests an imbalance of under 0.2 electron followed the gradient poorly.", "At Ag1, Ag2, Zn1, Zn2 and Zn3, a coarser mesh of k-points may change the gradient by up to a quarter, or by 0.04 × 10²¹ V/m² where it is small.", "Where the asymmetry is near 1, Vzz's sign and axis say little."]}, "run_times": {"this_property": ["r²SCAN single point with electric field gradients, 2 runs (12 atoms): 27 s (560 k-points) and 54 s (1,080 k-points) on 16 vCPUs (Intel Xeon).", "r²SCAN single point (12 atoms, 560 k-points): 40 s on 16 vCPUs (Intel Xeon).", "Together these used 32 vCPU-minutes."]}}